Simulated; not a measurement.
{"formula": "La", "space_group": "P6_3/mmc", "property": "relaxed structure and ground state", "method": {"name": "PBE0", "program": "dft", "in_general": "The crystal is relaxed with density functional theory in a plane-wave PAW code, using PBE0, a hybrid functional with a quarter of exact exchange, with spin. DFT starts from a learned potential's guess (PET-MAD or PET-OMat) where that lies near the starting structure, and from the starting structure too where the guess goes far. A few collinear magnetic orders are tried wherever a moment survives, and the relaxation keeps the starting symmetry unless such an order lowers it. All this is at 0 K, for perfectly ordered crystals, without zero-point energy, spin–orbit coupling, a Hubbard U or long-range dispersion forces. Here r²SCAN relaxes each crystal first and searches its magnetic orders. PBE0 then relaxes it again on a coarser k-mesh, and its energy is corrected to the usual mesh by the change that r²SCAN shows between the two. In HSE06, where we tested it, that leaves an error of about 2 meV per atom in an insulator, and up to 20 in a metal. Where both functionals give a crystal no moments and a gap of over 0.15 eV, and r²SCAN shows that the coarser mesh displaces its structure, that is corrected in the same way."}, "notes": ["Formation energy: 0.000 eV per atom, from double hcp La (space group P6_3/mmc).", "PBE0 began from r²SCAN's result, and ran on a coarser k-mesh. Its energy is corrected to the usual mesh by the change that r²SCAN shows between the two, which in a metal leaves it uncertain by 5 to 20 meV per atom."], "values": {"volume_Å3_per_atom": 39.07, "density_g_per_cm3": 5.9, "formation_energy_eV_per_atom": 0.0, "band_gap_eV": 0.0, "magnetic_order": "none"}, "structure": {"cell": {"a": 3.83, "c": 12.306}, "sites": [["La", "2a", 0, 0, 0], ["La", "2c", "1/3", "2/3", 0.25]], "relaxed_in": "PBE0", "starting_structure": "a measured one from the Crystallography Open Database", "before_relaxation": {"space_group": "P6_3/mmc", "cell": {"a": 3.77, "c": 12.159}, "sites": [["La", "2a", 0, 0, 0], ["La", "2c", "1/3", "2/3", 0.25]]}}, "measured": ["Measured at an unlisted temperature: a = 3.770 Å and c = 12.159 Å (Wyckoff, Crystal Structures, volume 1, 1963; COD 9008525). The relaxed volume is 4.5% larger."], "notes_on_the_results": {"notes": ["Relaxed La: space group P6_3/mmc, 4 atoms in the primitive cell, 39.07 Å³ per atom, 5.90 g/cm³", "Neighbours: La1 has 12 La (6 at 3.79 and 6 at 3.83 Å) [cuboctahedron]. La2 has 12 La (6 at 3.79 and 6 at 3.83 Å) [anticuboctahedron].", "Magnetism: no moments. No lower state with moments came from a search in r²SCAN.", "r²SCAN had relaxed the crystal to 37.26 Å³ per atom.", "Band gap (PBE0): none, so it is a metal."]}, "run_times": {"this_calculation": ["r²SCAN single point, 5 runs (4 atoms): from 2 s (192 k-points) to 23 s (243 k-points, spin-polarised, light settings) on 4 vCPUs, summing to 45 s.", "r²SCAN relaxation (4 atoms, 400 k-points, 5 steps): 11 s on 4 vCPUs (AMD EPYC).", "r²SCAN relaxation (4 atoms, 1,800 k-points, 4 steps): 9 s on 16 vCPUs (AMD EPYC).", "PBE0 relaxation (4 atoms, 192 k-points, 5 steps): 3.2 min on 16 vCPUs (Intel Xeon).", "Together these used 57 vCPU-minutes."]}}